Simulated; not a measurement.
{"formula": "C16H14N4O5", "space_group": "P-1", "property": "relaxed structure and formation energy", "method": {"name": "r²SCAN+rVV10", "program": "dft", "known_error": "On molecular and organic crystals with hydrogen in our tests, none with a Hubbard U, it put 14 formation energies 0.1 eV per atom below their measured enthalpies, and made volumes 5% too small, on average. Its competing phases and elements may have used any of our builds. Put on one zero, their energies agreed within 0.13 meV per atom in nine of ten, but about one magnetic run in fifty ended in another state."}, "notes": ["The hull is built from a list of measured and predicted phases of these elements, in the same method. Most of those were relaxed by a learned potential and then loosely by DFT, which in a few left the potential's cell as it was.", "The formation energy leaves out zero-point energy, which matters with so much hydrogen, and in our tests those of compounds rich in N–H bonds lay 0.06 to 0.19 eV per atom below their measured enthalpies.", "The cohesive energy is relative to free atoms, and not to free molecules.", "An organic compound can lie far above the hull and still keep, since its bonds change only over high barriers.", "The groups are judged by their atoms' distances, and leave out bonds to metals.", "A label such as C1 counts that element's sites, in the structure's order.", "The formation energy is relative to graphite, H₂ molecules, O₂ molecules and N₂ molecules.", "Our list of phases has no other structure of this formula, so none was compared.", "In a crystal of molecules, the gap in r²SCAN+rVV10 was typically 35 to 45% narrower than by G₀W₀ in our tests."], "structure": {"cell": {"a": 7.826, "b": 8.549, "c": 11.909, "alpha": 71.09, "beta": 84.2, "gamma": 85.39}, "sites": [["C", "2i", 0.0173, 0.0722, 0.1185], ["C", "2i", 0.0182, 0.6451, 0.0786], ["C", "2i", 0.0263, 0.2235, 0.3679], ["C", "2i", 0.1027, 0.3656, 0.3697], ["C", "2i", 0.1032, 0.5107, 0.2726], ["C", "2i", 0.144, 0.2906, 0.9543], ["C", "2i", 0.1452, 0.8632, 0.9134], ["C", "2i", 0.1613, 0.1503, 0.053], ["C", "2i", 0.1633, 0.7208, 0.0105], ["C", "2i", 0.1749, 0.3663, 0.4743], ["C", "2i", 0.2466, 0.5165, 0.4724], ["C", "2i", 0.2438, 0.6521, 0.3665], ["C", "2i", 0.312, 0.5202, 0.5832], ["C", "2i", 0.3182, 0.8147, 0.3491], ["C", "2i", 0.4244, 0.6704, 0.6902], ["C", "2i", 0.4882, 0.8398, 0.668], ["H", "2i", 0.0318, 0.9603, 0.1931], ["H", "2i", 0.1173, 0.1258, 0.5715], ["H", "2i", 0.2199, 0.2401, 0.6427], ["H", "2i", 0.2558, 0.3486, 0.9006], ["H", "2i", 0.2603, 0.921, 0.865], ["H", "2i", 0.2419, 0.8823, 0.4021], ["H", "2i", 0.2895, 0.1011, 0.0761], ["H", "2i", 0.3177, 0.8867, 0.2553], ["H", "2i", 0.3156, 0.6434, 0.7575], ["H", "2i", 0.3842, 0.9347, 0.6447], ["H", "2i", 0.4099, 0.1314, 0.4042], ["H", "2i", 0.4485, 0.7992, 0.3766], ["H", "2i", 0.4599, 0.1566, 0.2512], ["H", "2i", 0.4761, 0.4275, 0.2811], ["O", "2i", 0.025, 0.506, 0.1781], ["O", "2i", 0.3138, 0.4013, 0.6749], ["O", "2i", 0.3596, 0.5076, 0.0899], ["O", "2i", 0.3672, 0.6655, 0.5791], ["O", "2i", 0.4511, 0.7552, 0.0105], ["N", "2i", 0.0368, 0.8967, 0.6273], ["N", "2i", 0.173, 0.2303, 0.569], ["N", "2i", 0.1716, 0.6475, 0.2699], ["N", "2i", 0.3367, 0.6565, 0.0394]], "relaxed_in": "r²SCAN+rVV10", "before_relaxation": {"source": "a measured one from the Crystallography Open Database", "space_group": "P-1", "cell": {"a": 7.983, "b": 8.866, "c": 12.28, "alpha": 69.01, "beta": 86.34, "gamma": 88.83}, "sites": [["C", "2i", 0.0091, 0.0763, 0.1151], ["C", "2i", 0.0229, 0.6501, 0.0822], ["C", "2i", 0.0276, 0.2273, 0.3665], ["C", "2i", 0.1012, 0.3702, 0.3706], ["C", "2i", 0.1036, 0.5147, 0.2758], ["C", "2i", 0.1325, 0.2898, 0.9518], ["C", "2i", 0.1471, 0.8644, 0.917], ["C", "2i", 0.1482, 0.1545, 0.0502], ["C", "2i", 0.1637, 0.7264, 0.0143], ["C", "2i", 0.1714, 0.3675, 0.4744], ["C", "2i", 0.242, 0.5152, 0.4734], ["C", "2i", 0.2416, 0.651, 0.3698], ["C", "2i", 0.3086, 0.515, 0.5833], ["C", "2i", 0.3174, 0.812, 0.3515], ["C", "2i", 0.4207, 0.6604, 0.6897], ["C", "2i", 0.4851, 0.826, 0.6658], ["H", "2i", 0.0206, 0.9835, 0.1806], ["H", "2i", 0.124, 0.145, 0.5642], ["H", "2i", 0.22, 0.237, 0.6306], ["H", "2i", 0.2281, 0.3409, 0.9079], ["H", "2i", 0.2422, 0.9171, 0.8733], ["H", "2i", 0.2506, 0.8649, 0.3949], ["H", "2i", 0.2544, 0.1158, 0.0729], ["H", "2i", 0.321, 0.8773, 0.2699], ["H", "2i", 0.3309, 0.6343, 0.7506], ["H", "2i", 0.3957, 0.9024, 0.6413], ["H", "2i", 0.4267, 0.1492, 0.3949], ["H", "2i", 0.4293, 0.7971, 0.3779], ["H", "2i", 0.4719, 0.1683, 0.2645], ["H", "2i", 0.4902, 0.418, 0.2844], ["O", "2i", 0.0278, 0.5097, 0.1811], ["O", "2i", 0.316, 0.3951, 0.6708], ["O", "2i", 0.3523, 0.5216, 0.0929], ["O", "2i", 0.3586, 0.6565, 0.5818], ["O", "2i", 0.4457, 0.7634, 0.0164], ["N", "2i", 0.0293, 0.8913, 0.6301], ["N", "2i", 0.1685, 0.2306, 0.5672], ["N", "2i", 0.1708, 0.6498, 0.2727], ["N", "2i", 0.3333, 0.6642, 0.0436]]}}, "values": {"formation_energy_eV_per_atom": -0.173, "energy_above_hull_meV_per_atom": 323, "cohesive_energy_eV_per_atom": 5.03, "band_gap_eV": 2.54, "gap_is_direct": false, "least_direct_gap_eV": 2.6, "density_g_per_cm3": 1.52, "volume_Å3_per_atom": 9.6, "magnetic_order": "none", "covalent_groups_of_non_metals_per_formula_unit": {"C16H14N4O5": 1}, "dimensions_of_bonding": 0, "is_polar": false, "nearest_neighbours_Å": {"H–N": 1.02, "C–H": 1.08, "C–N": 1.16, "C–O": 1.23, "O–N": 1.23, "C–C": 1.38}, "neighbours": {"C1, C6, C7 and C8": "1 H at 1.08 Å and 2 C at 1.38 to 1.39 Å (C–C–C 120 to 121°)", "C2": "1 O at 1.38 Å and 2 C at 1.38 and 1.40 Å", "C3": "1 N at 1.16 Å and 1 C at 1.40 Å (N–C–C 176°)", "C4": "3 C (1 at 1.39, 1 at 1.40 and 1 at 1.42 Å)", "C5": "1 N at 1.31 Å, 1 O at 1.35 Å and 1 C at 1.39 Å", "C9, C10 and C12": "2 C at 1.39 to 1.49 Å and 1 N at 1.33 to 1.45 Å", "C11": "3 C (1 at 1.41, 1 at 1.43 and 1 at 1.47 Å)", "C13": "2 O at 1.23 and 1.33 Å (121° apart) and 1 C at 1.47 Å", "C14 and C16": "3 H at 1.09 Å and 1 C at 1.49 to 1.50 Å", "C15": "2 H at 1.09 Å (108° apart), 1 O at 1.45 Å and 1 C at 1.50 Å (O–C–C 108°)", "H1, H4, H5, H6, H7, H8, H9, H10, H11, H12, H13 and H14": "1 C at 1.08 to 1.09 Å", "H2": "1 N at 1.02 Å, facing 1 N at 1.99 Å (N–H···N 162°)", "H3": "1 N at 1.02 Å, facing 1 O at 1.77 Å (N–H···O 134°)", "O1 and O4": "2 C at 1.33 to 1.45 Å (115 to 120° apart)", "O2": "1 C at 1.23 Å", "O3 and O5": "1 N at 1.23 Å", "N1": "1 C at 1.16 Å", "N2": "2 H at 1.02 Å (121° apart) and 1 C at 1.33 Å", "N3": "2 C at 1.31 and 1.34 Å (119° apart)", "N4": "2 O at 1.23 Å (124° apart) and 1 C at 1.45 Å"}, "lowest_mixture_of_other_formulas": [{"formula": "NH4CH2O2N", "space_group": "Ibam", "share_of_atoms": 0.423, "formation_energy_eV_per_atom": -0.731, "structure_is_from": "the Materials Project"}, {"formula": "C", "share_of_atoms": 0.359}, {"formula": "(NH4)2CO3·H2O", "space_group": "Pnma", "share_of_atoms": 0.218, "formation_energy_eV_per_atom": -0.855, "structure_is_from": "OQMD"}], "energy_above_that_mixture_meV_per_atom": 323}, "measured": ["Measured at 294 K: a = 7.983 Å, b = 8.866 Å, c = 12.280 Å, α = 69.01°, β = 86.34° and γ = 88.83° (Acta Crystallographica E, 2007; COD 2216129). The relaxed volume is 7.5% smaller. In the measured cell, the relaxed fractional coordinates put every atom but H within 0.16 Å of its measured place, and every H within 0.32 Å. A measured place of H is often rough, above all where it was found with X-rays, which hardly see H and put it too near the atom that it is bonded to."], "notes_on_the_results": {"notes": ["DFT reaches this structure both by itself and after a learned potential has taken the relaxation's first steps. No distortion of lower symmetry was looked for, except any that an order of spins or orbitals brings, so the crystal may be unstable against one.", "Its volume ends 8% smaller than in the measured structure from which it began. The calculation leaves out thermal and zero-point expansion.", "The strongest bonds, judged by their lengths, form separate C₁₆H₁₄O₅N₄ groups, and the shortest contact between those is H–N at 1.99 Å. Between atoms other than H it is O–O at 2.94 Å.", "No moments survive from a start with parallel spins.", "The band gap is indirect, from the zone-boundary point k = (0, 0.5, 0) to the zone-boundary point k = (0.5, 0, 0). The least direct gap lies at a point near k = (0.33, −0.33, 0). Here k is in the reciprocal axes of the conventional cell."]}, "run_times": {"relaxation_and_ground_state": ["The learned potential PET-MAD, first guess at the structure, which DFT may not use (78 atoms): 80 s on 4 vCPUs (AMD EPYC).", "r²SCAN+rVV10 single point, 2 runs (78 atoms, 18 k-points, spin-polarised): 27 to 33 s each on 16 vCPUs (Intel Xeon).", "r²SCAN+rVV10 relaxation, 5 runs (78 atoms): from 18 s (12 k-points, 2 steps) to 1.7 min (18 k-points, 15 steps) on 16 vCPUs (Intel Xeon), summing to 4.6 min.", "r²SCAN+rVV10 single point with band energies, 3 runs (78 atoms, 18 k-points): from 31 s (bands at 15 k-points) to 68 s (bands at 95 k-points) on 16 vCPUs (Intel Xeon), summing to 2.6 min.", "Together these used 2.3 vCPU-hours."]}}